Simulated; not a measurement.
{"formula": "BaTi4S8", "space_group": "R-3m", "property": "magnetic moments under pressure", "method": {"name": "r²SCAN, from cells of slightly less and more volume with the shape and atoms relaxed, at 0 K", "program": "dft", "known_error": "In our tests of r²SCAN on three strongly magnetic metals, the net moment's fall with pressure was within 12% of the measured one in two of them, but three times too small in YFe₂, and in 29 crystals whose d ln m/d ln V was 1 or more, another meta-GGA found no magnetic order in half, and typically differed by a factor of two in the rest."}, "caution": "The crystal's structure or ground state is in some doubt; see the notes after the results.", "structure": {"cell": {"a": 6.887, "c": 22.863}, "sites": [["Ba", "3a", 0, 0, 0], ["Ti", "3b", 0, 0, 0.5], ["Ti", "9d", 0.5, 0, 0.5], ["S", "6c", 0, 0, 0.2283], ["S", "18h", 0.1651, 0.8349, 0.5624]], "relaxed_in": "r²SCAN", "starting_structure": "a calculated one from the Alexandria database"}, "values": {"log_moment_slope_with_log_volume": null, "hydrostatic_bulk_modulus_GPa": 40.9}, "ground_state": {"method": "r²SCAN", "program": "dft", "energy_above_hull_meV_per_atom": 0, "magnetic_order": "ferromagnetic", "kind_of_order_is_decided_in_this_method": false}, "notes_on_the_results": {"notes": ["With 2% less and more volume (steps of 0.02 in ln V), and the shape and atoms relaxed, in the same magnetic order, the pressure changes by +0.85 and −0.78 GPa, which is a bulk modulus of 40.9 GPa. Each 1% of volume changes a by 0.23% and c by 0.53%.", "The moments are too weak for a slope, at 0.042 μB per atom. From the squeezed cell to the stretched one, the integral of the spin density's size is 0.024, 0.042 and 0.054 μB per atom.", "The remaining notes are on the crystal's structure and ground state.", "The magnetic order is undecided, since the lowest states are too close to rank with confidence. DFT often gives a metal weak moments that the real one lacks, so this one's may not be real."]}, "run_times": {"this_property": ["r²SCAN relaxation in a fixed cell, 6 runs (13 atoms, 320 k-points, spin-polarised): from 22 s (2 steps) to 30 s (3 steps) on 16 vCPUs (AMD EPYC), summing to 2.5 min."]}}